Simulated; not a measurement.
{"formula": "Y5Pd2Ga", "space_group": "I4/mcm", "property": "plasma frequency and Fermi velocity", "method": {"name": "r²SCAN", "program": "The DFT code and BoltzTraP2 26.3.1", "known_error": "In our tests on 28 metals, its plasma frequencies missed the measured ones by 13% in the median and were mostly too high, most of all in the magnets Fe and FeSn, at 1.7 and 2.6 times the measured."}, "notes": ["BoltzTraP2 interpolated the bands from 905 irreducible k-points. The sums over the Fermi surface are at 300 K, without spin–orbit coupling. The plasma frequency is Drude's, unscreened. All electrons are taken to have one mean free path λ, which isn't calculated. Correlations that make electrons heavier are left out.", "These are the figures of the magnetic order that is given, and can change much with that order."], "caution": "The crystal's structure or ground state is in some doubt; see the notes after the results.", "values": {"plasma_frequency_eV": 2.08, "rms_fermi_velocity_1e5_m_per_s": 2.07, "resistivity_times_mean_free_path_1e-16_ohm_m2": 26.2, "lowest_plasma_frequency_eV": 2.02, "highest_plasma_frequency_eV": 2.2, "resistivity_times_mean_free_path_along_best_axis_1e-16_ohm_m2": 24.2, "resistivity_times_mean_free_path_along_worst_axis_1e-16_ohm_m2": 27.3, "spin_polarisation_of_current_percent": -5}, "structure": {"cell": {"a": 7.719, "c": 13.456}, "sites": [["Y", "4c", 0, 0, 0], ["Y", "16l", 0.1615, 0.6615, 0.1441], ["Pd", "8h", 0.3674, 0.8674, 0], ["Ga", "4a", 0, 0, 0.25]], "relaxed_in": "r²SCAN", "starting_structure": "a calculated one from the Alexandria database"}, "ground_state": {"method": "r²SCAN", "program": "dft", "energy_above_hull_meV_per_atom": 29, "magnetic_order": "ferromagnetic", "kind_of_order_is_decided_in_this_method": false}, "notes_on_the_results": {"notes": ["The plasma frequency is 2.02 eV in the ab plane and 2.20 along c, with a root mean square of 2.08.", "The resistivity times λ is 27.3 × 10⁻¹⁶ Ω m² in the ab plane and 24.2 along c, with a harmonic mean of 26.2.", "The mean plasma frequency is 1.44 eV for the majority spin and 1.51 eV for the minority spin, which add in squares. In these sums the two spins have 0.48 and 0.49 states per eV and atom, with root-mean-square velocities of 2.04 and 2.10 × 10⁵ m/s. With one relaxation time, the current's spin polarisation is 5%, in favour of the minority spin.", "The remaining notes are on the crystal's structure and ground state.", "The magnetic order is undecided, since a rougher run with opposed spins, which are slight within the atomic spheres, ended near or below parallel spins and wasn't followed up. DFT often gives a metal weak moments that the real one lacks, so this one's may not be real."]}, "run_times": {"this_property": ["r²SCAN single point with band energies, 10 runs (16 atoms, 245 k-points, spin-polarised): from 31 s (bands at 27 k-points) to 1.9 min (bands at 320 k-points) on 16 vCPUs (AMD EPYC), summing to 13 min.", "BoltzTraP2, band interpolation and Boltzmann transport, 5 runs (16 atoms): from 4 s (19 bands, 27 irreducible k-points) to 13 s (20 bands, 905 irreducible k-points) on 4 vCPUs (AMD EPYC), summing to 33 s.", "Together these used 3.6 vCPU-hours."]}}